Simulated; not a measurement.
{"reaction": "Mo(Me-amd)3 → Mo(Me-amd)2 + Me-amd", "what": "Loss of Me-amd from tris(N,N'-dimethylacetamidinato)molybdenum as a radical, in the gas", "ligands": {"Me-amd": "N,N'-dimethylacetamidinato"}, "about": "Each species is calculated as one uncharged molecule in vacuum, in its lowest form found, whatever its form in a real solid, liquid or vapour. Molecules are chosen to fill series, and some have never been made.", "series": ["Loss of Me-amd from M(Me-amd)3 as a radical, in the gas", "Loss of X from MoX3 as a radical, in the gas"], "method": {"program": "The DFT code, in Gaussian basis sets, with all electrons and scalar relativity (X2C).", "structures": "Shapes, conformers and spins were searched with the learned potential OrbMol-v2. The lowest few of each spin were then relaxed in PBE0-D3(BJ), which also gave the harmonic vibrations. That used x2c-TZVPPall on C and H, and the energies' basis on other atoms.", "energies": "Single points on those structures, each with a search for lower electronic states, in x2c-TZVPPall (quadruple zeta from K on) with added diffuse functions, and with no counterpoise correction. Open shells are unrestricted, and so is a singlet where that lowers it. Each species has the spin that is lowest in ωB97M-V, which is the main method. ωB97M(2) is a double hybrid. Its second-order term can fail badly for a partly filled d shell, above all in the first row.", "thermal_terms": "An ideal gas at 1 bar, of rigid rotors with PBE0-D3(BJ)'s unscaled harmonic vibrations. The entropy of modes under about 100 cm⁻¹ is damped by Grimme's formula. Only one conformer counts, so entropies and free energies of floppy molecules are rough. All the methods share these terms, and the spin–orbit shift.", "charges_and_bond_orders": "Intrinsic charges and spin populations come from the DFT code's own form of intrinsic atomic orbitals, and bond orders are Wiberg–Mayer indices in similar orbitals.", "spin_orbit_coupling": "Its shift is that of self-consistent two-component PBE0, in a triple-zeta basis with spin–orbit core potentials on heavy atoms. A light degenerate radical has its first-order lowering instead, and a free F, Cl or Br atom has its hydride's shift plus that lowering (an atom's from the DFT code's built-in PBE atom)."}, "check_against_measurements": "This reaction counts as unchecked, as the check had too few cases like it. On 30 measured transition metals' bond enthalpies (nearly all to F, Cl or methyl, and none of them to Zr or Hf), ωB97M-V is off by a mean of 18 kJ/mol (4.8%), and passes the marks that were set beforehand.", "check_of_the_search": "Of 139 random reactions that were searched again, with 2.5 times the effort and other random starts, 0 of 263 species and 2 of 32 saddles came out over 4 kJ/mol lower. The largest fall in a barrier was 41 kJ/mol (13%). The reaction enthalpies moved by a mean of 0.1 kJ/mol (0.04%). That leaves out 1 whose repeat hadn't ended.", "products_less_reactants": {"enthalpy_at_298_K_kJ_per_mol": {"ωB97M-V": 343.9, "PBE0-D3(BJ)": 326.6, "r²SCAN-D4": 331.3, "ωB97M(2)": 354.9}, "agreement": "The 4 values agree on its sign. They span 28 kJ/mol, or 8% of ωB97M-V's.", "its_parts_kJ_per_mol": {"ωB97M-V electronic energy": 354.4, "spin–orbit shift": -0.1, "PBE0-D3(BJ) zero-point energy": -8.7, "heating to 298 K": -1.7}, "PBE0-D3(BJ)_entropy_at_298_K_J_per_mol_K": 188, "ωB97M-V_Gibbs_energy_at_1_bar_kJ_per_mol": {"298 K": 288, "500 K": 246, "700 K": 203}, "D3(BJ)_dispersion's_part_of_PBE0's_value_kJ_per_mol": 26.2}, "the_broken_bond_in_PBE0-D3(BJ)": {"ligand": "Me-amd", "binds": "by 2 of its 2 possible donor atoms", "distances_Å": {"Mo–N": [2.158, 2.158]}, "sum_of_those_bonds'_orders": 0.92, "ligand's_intrinsic_charge_e": -0.4, "ligand's_Bader_charge_e": -0.62, "electronic_energy_to_part_the_unrelaxed_fragments_kJ_per_mol": 488, "their_relaxation_afterwards_kJ_per_mol": {"the rest": -122, "the ligand": -29}}, "ceilings_on_the_rate": {"method": "A rough ceiling, as no path was searched: the equilibrium constant, times the rate at which the two products would rejoin if every collision of hard spheres 5 Å across did so, and at most kT/h. A barrier to rejoining, a change of spin or the need to line up makes the real rate lower, perhaps by powers of ten. It's the forward rate alone, in the high-pressure limit, so a small molecule at a reactor's pressure can be far slower, and a surface far faster. The rates aren't checked against measurements, and an error of 10 kJ/mol changes one 8-fold at 300 °C. The methods share their entropies, whose error can be tenfold too, and isn't in the spread.", "200 °C": {"log10_of_the_rate_per_s": {"ωB97M-V": -18.1, "PBE0-D3(BJ)": -16.1, "r²SCAN-D4": -16.7, "ωB97M(2)": -19.3}, "spread_across_methods_in_powers_of_ten": 3.1, "in_ωB97M-V": {"set_by": "the products' parting", "ΔH_kJ_per_mol": 342, "log10_of_the_prefactor_of_exp(−ΔH/RT)_per_s": 19.7}}, "300 °C": {"log10_of_the_rate_per_s": {"ωB97M-V": -11.3, "PBE0-D3(BJ)": -9.8, "r²SCAN-D4": -10.2, "ωB97M(2)": -12.3}, "spread_across_methods_in_powers_of_ten": 2.6, "in_ωB97M-V": {"set_by": "the products' parting", "ΔH_kJ_per_mol": 341, "log10_of_the_prefactor_of_exp(−ΔH/RT)_per_s": 19.7}}, "400 °C": {"log10_of_the_rate_per_s": {"ωB97M-V": -6.6, "PBE0-D3(BJ)": -5.3, "r²SCAN-D4": -5.6, "ωB97M(2)": -7.5}, "spread_across_methods_in_powers_of_ten": 2.2, "in_ωB97M-V": {"set_by": "the products' parting", "ΔH_kJ_per_mol": 340, "log10_of_the_prefactor_of_exp(−ΔH/RT)_per_s": 19.7}}}, "species": [{"species": "Mo(Me-amd)3", "name": "tris(N,N'-dimethylacetamidinato)molybdenum", "formula": "C12H27MoN6", "spin": "quartet", "⟨S²⟩_in_ωB97M-V": 3.762, "spins_tried": ["doublet", "quartet"], "electronic_energies_of_other_low_spins_over_this_one_kJ_per_mol": {"doublet": {"ωB97M-V": 60.5, "PBE0-D3(BJ)": 58.7, "r²SCAN-D4": 51.0, "ωB97M(2)": 33.8}}, "starts_relaxed": {"by the learned potential": 38, "by DFT, until clearly higher": 3}, "in_PBE0-D3(BJ)": {"bonds_to_the_centre": [{"ligand": "Me-amd", "count": 3, "binds": "by 2 of its 2 possible donor atoms", "distances_Å": {"Mo–N": [2.158, 2.158]}, "sum_of_those_bonds'_orders": 0.92, "ligand's_intrinsic_charge_e": -0.4}], "angles_degrees": {"N–Mo–N": [61, 93, 94, 104, 160]}, "centre's_charge_e": {"intrinsic": 1.21, "Bader": 1.86}, "centre's_intrinsic_spin_population": 2.8, "dipole_moment_D": 0.06, "highest_filled_level_eV": -4.05, "orbital_gap_eV": 3.72, "zero_point_energy_kJ_per_mol": 1028.0, "entropy_at_298_K_J_per_mol_K": 758, "strongest_harmonic_infrared_bands_[cm⁻¹,km/mol]": [[1261, 280], [1430, 326], [1596, 982], [2976, 438], [2984, 357]], "atoms_Å": "Mo 0.000 0.000 0.000; C 3.212 -0.387 1.077; N 1.853 -0.748 0.816; C 1.407 -1.990 0.920; C 2.243 -3.123 1.423; N 0.151 -2.090 0.518; C -0.622 -3.293 0.595; H 3.565 -0.731 2.058; H 3.302 0.699 1.060; H 3.908 -0.781 0.322; H 1.689 -4.059 1.437; H 2.597 -2.913 2.435; H 3.128 -3.249 0.794; H -0.178 -4.126 0.034; H -0.780 -3.633 1.626; H -1.605 -3.104 0.165; C -1.108 0.613 3.159; N -1.189 0.484 1.736; C -2.313 0.583 1.046; C -3.648 0.937 1.620; N -2.118 0.333 -0.239; C -3.147 0.477 -1.223; H -0.064 0.527 3.459; H -1.662 -0.171 3.692; H -1.471 1.583 3.524; H -3.593 1.113 2.692; H -4.365 0.133 1.435; H -4.042 1.834 1.137; H -4.060 -0.076 -0.969; H -2.785 0.089 -2.175; H -3.433 1.525 -1.388; C 1.252 -0.701 -3.094; N 0.790 0.104 -2.005; C 0.931 1.420 -1.976; C 1.491 2.211 -3.114; N 0.522 1.926 -0.824; C 0.478 3.328 -0.536; H 2.348 -0.726 -3.169; H 0.917 -1.727 -2.945; H 0.865 -0.367 -4.066; H 1.525 3.274 -2.889; H 2.502 1.870 -3.350; H 0.886 2.064 -4.012; H 1.459 3.814 -0.614; H 0.134 3.463 0.490; H -0.217 3.876 -1.185"}}, {"species": "Mo(Me-amd)2", "name": "bis(N,N'-dimethylacetamidinato)molybdenum", "formula": "C8H18MoN4", "spin": "quintet", "⟨S²⟩_in_ωB97M-V": 6.01, "spins_tried": ["singlet", "triplet", "quintet"], "electronic_energies_of_other_low_spins_over_this_one_kJ_per_mol": {"broken-symmetry triplet (a mixture of spins, with ⟨S²⟩ = 2.60 in ωB97M-V)": {"ωB97M-V": 58.8, "PBE0-D3(BJ)": 69.0, "r²SCAN-D4": 58.7, "ωB97M(2)": 61.5}, "broken-symmetry singlet (a mixture of spins, with ⟨S²⟩ = 0.27 in ωB97M-V)": {"ωB97M-V": 65.9, "PBE0-D3(BJ)": 74.6, "r²SCAN-D4": 61.4, "ωB97M(2)": 37.5}}, "starts_relaxed": {"by the learned potential": 74, "by DFT, until clearly higher": 6}, "in_PBE0-D3(BJ)": {"bonds_to_the_centre": [{"ligand": "Me-amd", "count": 2, "binds": "by 2 of its 2 possible donor atoms", "distances_Å": {"Mo–N": [2.166, 2.169]}, "sum_of_those_bonds'_orders": 0.89, "ligand's_intrinsic_charge_e": -0.43}], "angles_degrees": {"N–Mo–N": [61, 119, 180]}, "centre's_charge_e": {"intrinsic": 0.87, "Bader": 1.32}, "centre's_intrinsic_spin_population": 3.9, "dipole_moment_D": 0.01, "highest_filled_level_eV": -4.11, "orbital_gap_eV": 3.44, "zero_point_energy_kJ_per_mol": 685.2, "entropy_at_298_K_J_per_mol_K": 585, "strongest_harmonic_infrared_bands_[cm⁻¹,km/mol]": [[1258, 189], [1433, 249], [1553, 104], [1589, 713], [2984, 526]], "atoms_Å": "Mo 0.000 0.000 0.000; C 0.434 3.059 1.492; N 0.344 1.635 1.378; C 0.510 0.833 2.420; C 0.800 1.338 3.797; N 0.385 -0.443 2.088; C 0.515 -1.516 3.028; H 1.429 3.400 1.810; H -0.296 3.478 2.197; H 0.236 3.509 0.519; H -0.024 1.963 4.149; H 1.695 1.963 3.788; H 0.947 0.526 4.505; H -0.228 -1.471 3.835; H 1.509 -1.562 3.491; H 0.363 -2.462 2.507; C -0.502 1.517 -3.031; N -0.381 0.443 -2.089; C -0.506 -0.832 -2.421; C -0.792 -1.336 -3.799; N -0.346 -1.634 -1.379; C -0.439 -3.059 -1.493; H -0.355 2.463 -2.509; H -1.491 1.562 -3.504; H 0.249 1.473 -3.830; H -0.924 -0.525 -4.510; H 0.027 -1.973 -4.143; H -1.694 -1.952 -3.795; H -1.431 -3.396 -1.822; H -0.254 -3.509 -0.517; H 0.298 -3.481 -2.189"}}, {"species": "Me-amd", "name": "the neutral radical of the N,N'-dimethylacetamidinato ligand", "formula": "C4H9N2", "smiles": "C[N]C(C)=NC", "spin": "doublet", "⟨S²⟩_in_ωB97M-V": 0.786}], "run_times": ["search over shapes, conformers and spins, with the learned potential OrbMol-v2, 3 runs (15 to 46 atoms): 58 to 639 s each on 4 vCPUs (AMD EPYC).", "PBE0-D3(BJ) relaxations and vibrations, in the DFT code (46 atoms): 3,632 s on 32 vCPUs (AMD EPYC).", "single points in four functionals, with PBE0's charges and bond orders, in the DFT code, 2 runs (46 atoms): 402 to 640 s each on 32 vCPUs (AMD EPYC).", "PBE0-D3(BJ) relaxations and vibrations, in the DFT code (31 atoms): 4,380 s on 16 vCPUs (AMD EPYC).", "single points in four functionals, with PBE0's charges and bond orders, in the DFT code, 3 runs (31 atoms): 366 to 667 s each on 16 vCPUs (AMD EPYC).", "PBE0-D3(BJ) relaxations and vibrations, in the DFT code (15 atoms): 69 s on 4 vCPUs (AMD EPYC).", "single points in four functionals, with PBE0's charges and bond orders, in the DFT code (15 atoms): 68 s on 4 vCPUs (AMD EPYC).", "PBE0 single points without and with spin–orbit coupling, in the DFT code, 2 runs (31 to 46 atoms): 141 to 320 s each on 16 vCPUs (AMD EPYC).", "PBE0 single points without and with spin–orbit coupling, in the DFT code (15 atoms): 29 s on 4 vCPUs (AMD EPYC).", "PBE0-D3(BJ) single points of the two unrelaxed fragments, in the DFT code (31 atoms): 44 s on 16 vCPUs (AMD EPYC)."]}